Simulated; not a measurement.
{"step": "Ru(PhEt)(chd)* + O* → Ru(PhEt)* + cyclo[CH(O)CH2CH2CHCHCH]*", "abbreviations": {"PhEt": "ethylbenzene, C8H10", "chd": "1,3-cyclohexadiene, C6H8"}, "face": "Ru(10-11)", "about": "Part of a network of reactions for the thermal atomic layer deposition of Ru on itself. The slab was cut from the crystal at rev-vdW-DF2's lattice (a = 2.711, c = 4.276 Å), and is 6.5 Å thick, with its lowest 50% of atoms held. In rev-vdW-DF2 its surface energy is 10% above that of the lowest face that was tried, (0001). In rev-vdW-DF2's tests of this slab with Cl, CO and an adatom, a finer k-mesh than the energies' moved an energy of adsorption by up to 0.02 eV (1.0%), a wider cell (where the site was the same) by 0.008 eV (0.4%), and more held layers by 0.09 eV (4.8%), where the percentages are of those energies' mean size.", "method": "Plane-wave PAW DFT in our DFT code. rev-vdW-DF2 made the structures and vibrations, from starts that learned potentials proposed, and r²SCAN+rVV10, optB88-vdW and RPBE are single points on those structures. optB88-vdW is close kin to rev-vdW-DF2, so their agreement shows little, and RPBE has no dispersion, so it binds large fragments too weakly. A star marks what is adsorbed. Each fragment is alone in its cell on a clean face, where a film that grows is crowded and rough. Energies are electronic, with no zero-point energy unless they say so. The slab is Ru96, with its lowest 48 atoms held, in a cell of 1.59 nm² by 27.5 Å, with a dipole correction. Its k-mesh is 2×2 shifted for structures and 2×2 shifted for energies, which are extrapolated from a Gaussian smearing of 0.2 eV. Each energy had a search for lower electronic states. rev-vdW-DF2's also tested for a magnet, and the other methods have spin only where it found one. Wavenumbers are with the slab held still, so by the reduced mass the stretch of a bond to one of its atoms is too low, by up to about half where that atom is much the lighter. Reactants and products are each at their lowest found, and apart, from runs that aren't among those timed here. For a metal complex that any cycle doses, a whole silane, H2, O2, O3 and N2O, that is only among the forms in which it lands from the gas. Atoms count as bonded within 1.22 times the sum of their covalent radii plus 0.1 Å, and hollows of different stacking aren't told apart.", "search": "The learned potential PET-MAD began 64 scans, and refined the lowest. Another learned potential climbed from 32 copies of the lowest tops. DFT tried 2 of the lowest paths, and a lower one may exist. Moves between sites and conformers are taken to be faster than the step. One calculator jumped between all these structures, which is the likely cause of any warning on its trajectory's energy.", "known_errors": ["Against 15 barriers of small molecules on Ru, Rh, Ir and NiAl, derived from measurements (three are those of functionals that match molecular beams, one of them RPBE), the mean absolute error was 0.41 eV (46% of the mean size) in rev-vdW-DF2, 0.50 (55%) in r²SCAN+rVV10, 0.35 (39%) in optB88-vdW and 0.16 (18%) in RPBE. On average rev-vdW-DF2 put the 7 from the gas 0.56 eV (77%) too low, the 5 splittings on the surface 0.29 eV (31%) too low and the 3 recombinations 0.28 eV (22%) too high. In rev-vdW-DF2, 29 differences between them of over 0.2 eV (0.87 on average) were 58% off, and 86% had the right sign. So rev-vdW-DF2 missed our pass mark (0.2 eV and 25%, with differences under 50% off and 85% right in sign). RPBE met it. Trends between faces are barely tested. No measured case had a halogen, a precursor or a large ligand, or was on Mo or a silicide.", "In all 26 whole reactions that were checked against tabulated enthalpies (of metal halides, carbonyls and RuO₄), all four methods put the way from the gaseous precursor to the film too far uphill, by a mean 1.6 to 1.9 eV a molecule (47% to 57% of the mean size). Their spread doesn't show this error, and how it's shared among the steps is unknown.", "A random 162 steps were searched again on PET-MAD alone, about three times as hard and from another seed. In rev-vdW-DF2 its top was over 0.1 eV lower (about 14% of a typical barrier) in 24, and that much higher in 11. Only 10 of the lower ones were converged saddles that lead to the products, and those were at most 0.5 eV lower.", "As a test of the program alone, VASP made r²SCAN+rVV10 single points on the same structures for 1099 steps of smaller fragments without spin. Its barriers differed from our DFT code's by a mean 0.004 eV (0.6% of their mean size), and by at most 0.03."], "outcome": "On the lowest proposed path DFT couldn't converge this step's saddle, so the barrier is only an estimate, which may be too high or too low. The top is no stationary point: DFT relaxed it with its reacting coordinates held where PET-MAD's path was highest, and with springs on any other bond within the adsorbate that was about to part. Its distances from the slab were held too, as a first relaxation slid away from that point or was otherwise unsound. ", "reaction_energy_eV": {"rev-vdW-DF2": -1.96, "r²SCAN+rVV10": -2.15, "optB88-vdW": -2.01, "RPBE": -1.45, "range": "0.70 eV, 37% of their mean size (0.19 eV without RPBE)", "signs": "agree"}, "in_rev-vdW-DF2": {"apart": {"Ru(PhEt)(chd)*": "C to 1 Ru (×5)", "O*": "O to 3 Ru", "Ru(PhEt)*": "Ru to 4 Ru", "cyclo[CH(O)CH2CH2CHCHCH]*": "O to 2 Ru; C to 2 Ru; H to 1 Ru; C to 1 Ru (×2)"}, "at_the_top": {"bonds_to_the_slab_Å": {"C10–Ru(s)": [2.38], "C14–Ru(s)": [2.15], "C16–Ru(s)": [2.26, 2.36], "C18–Ru(s)": [2.38], "O34–Ru(s)": [2.1, 2.1]}, "own_bonds_Å": {"C2–C6": 1.54, "Ru1–C9": 2.03, "C6–C9": 1.51, "Ru1–C10": 2.15, "C9–C10": 1.48, "Ru1–C12": 2.03, "C10–C12": 1.49, "C12–C14": 1.48, "C14–C16": 1.49, "Ru1–C18": 2.14, "C9–C18": 1.48, "C16–C18": 1.49, "C20–C22": 1.39, "C22–C24": 1.39, "C24–C26": 1.5, "C26–C29": 1.53, "C20–C32": 1.49, "C29–C32": 1.53, "C32–O34": 1.42}, "bader_charge_e": -0.74, "bader_charges_e": {"Ru1": 0.38, "C2": 0.03, "C6": 0.02, "C9": -0.12, "C10": -0.19, "C12": -0.1, "C14": -0.12, "C16": -0.2, "C18": -0.17, "C20": -0.05, "C22": -0.03, "C24": -0.06, "C26": 0.04, "C29": 0.03, "C32": 0.49, "O34": -1.01}, "work_function_eV": {"clean": 5.2, "with_it": 3.84}, "d_band_centre_of_the_bonded_atoms_when_clean_eV": -1.38, "moment_of_the_cell_μB": 0.55, "largest_move_of_a_slab_atom_Å": 0.12, "wavenumbers_cm-1": "20i 40 43 50 77 78 83 95 100 106 141 149 157 162 229 248 271 287 297 331 344 383 398 437 447 468 477 492 516 517 542 599 629 681 700 749 755 774 798 811 822 845 848 875 882 913 915 930 933 947 954 980 1007 1008 1010 1039 1044 1063 1098 1119 1127 1136 1181 1187 1198 1236 1261 1278 1278 1295 1301 1304 1312 1315 1336 1352 1353 1363 1397 1413 1425 1439 1441 1455 2525 2706 2717 2845 2890 2907 2955 2961 2963 2973 2990 2995 3019 3023 3037 3044 3077 3082", "structure_Å": "Ru1 0.00 0.00 3.96; C2 0.38 -3.19 4.07; H3 0.06 -2.53 4.90; H4 0.09 -4.22 4.31; H5 1.48 -3.16 4.01; C6 -0.28 -2.74 2.76; H7 -1.38 -2.87 2.84; H8 0.08 -3.46 1.96; C9 0.00 -1.30 2.40; C10 -1.10 -0.34 2.15; H11 -2.13 -0.67 2.33; C12 -0.72 1.08 2.40; H13 -1.57 1.78 2.52; C14 0.54 1.61 1.85; H15 0.82 2.60 2.25; C16 1.65 0.61 1.84; H17 2.66 1.00 2.15; C18 1.35 -0.71 2.46; H19 2.19 -1.36 2.73; C20 -4.19 1.59 3.59; H21 -4.02 2.64 3.35; C22 -3.64 1.01 4.73; H23 -3.06 1.64 5.41; C24 -3.77 -0.35 5.01; H25 -3.29 -0.77 5.89; C26 -4.59 -1.23 4.12; H27 -3.94 -1.74 3.37; H28 -5.05 -2.04 4.70; C29 -5.65 -0.42 3.38; H30 -6.19 -1.04 2.65; H31 -6.39 -0.03 4.10; C32 -5.01 0.77 2.66; H33 -5.81 1.40 2.19; O34 -4.18 0.24 1.63; Ru(s) -1.39 -0.36 -0.21; Ru(s) 0.34 1.79 -0.28; Ru(s) 1.27 -0.75 0.08; Ru(s) 2.97 1.35 0.03; Ru(s) -5.15 -0.75 0.06; Ru(s) -3.44 1.39 0.05"}}, "notes": ["Ru(PhEt)(chd)* is taken as it lands from the gas, with no full bond from its Ru to the slab. A form with one may be much lower, and may be the one in which it lands on another face.", "Whatever has over nine atoms other than H is in a wider cell than the rest. Each energy is taken against its own cell's clean slab."], "run_times": ["a search for a fragment's poses with the learned potential PET-MAD (129 atoms): 984 s on 16 vCPUs (AMD EPYC).", "a search for a step's saddles with the learned potential PET-MAD (130 atoms): 4,988 s on 16 vCPUs (AMD EPYC).", "rev-vdW-DF2 search for a saddle and its ends in our DFT code, with the learned potential PET-MAD choosing the steps (130 atoms): 6,593 s on 16 vCPUs (AMD EPYC).", "rev-vdW-DF2 relaxation of a slab in our DFT code (96 atoms): 107 s on 16 vCPUs (Intel Xeon).", "rev-vdW-DF2 single point on a slab in our DFT code, with a search for lower electronic states, 3 runs (96 to 130 atoms): 41 to 1,754 s each on 16 vCPUs (AMD EPYC, Intel Xeon).", "r²SCAN+rVV10 single point on a slab in our DFT code, with a search for lower electronic states, 2 runs (96 to 130 atoms): 284 to 2,396 s each on 16 vCPUs (AMD EPYC).", "optB88-vdW single point on a slab in our DFT code, with a search for lower electronic states, 2 runs (96 to 130 atoms): 58 to 824 s each on 16 vCPUs (AMD EPYC).", "RPBE single point on a slab in our DFT code, with a search for lower electronic states, 2 runs (96 to 130 atoms): 48 to 1,677 s each on 16 vCPUs (AMD EPYC, Intel Xeon).", "searches for saddles and their ends with a learned potential, and not DFT (130 atoms): 39 s on one shared H100.", "rev-vdW-DF2 relaxation of a held top in our DFT code, with the learned potential PET-MAD choosing the steps (130 atoms): 1,611 s on 16 vCPUs (Intel Xeon).", "rev-vdW-DF2 force constants of an adsorbate by finite differences in our DFT code, 6 runs (130 atoms): 2,534 to 13,414 s each on 16 vCPUs (AMD EPYC, Intel Xeon)."]}